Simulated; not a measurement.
{"formula": "CrPSeS3", "space_group": "C2/m", "property": "Bader charges", "method": {"name": "r²SCAN+rVV10, with Bader's analysis of the density", "program": "our DFT code", "known_error": "In our tests on over 100 crystals, our DFT code's and VASP's mean charges of an element differed by 0.01 e in the median, and by about 0.3 e at most, in perchlorates, where our DFT code's match a calculation with all the electrons."}, "notes": ["A Bader charge is not an oxidation state: in a salt it's usually smaller, and in an alloy it also counts how the atoms share the space.", "Our own script averages the atoms' charges, and gives any maximum of the density on a bond between two like atoms of a non-metal or metalloid to those atoms.", "The remaining notes are on the crystal's structure and ground state.", "Without a U, the gap in r²SCAN+rVV10 of a compound with moments on an open d shell can be several times too narrow.", "r²SCAN+rVV10 can choose the wrong magnetic order, or give one to a crystal that really has none."], "caution": "The crystal's structure or ground state is in some doubt; see the notes after the results.", "values": {"mean_charges_e": {"Cr": 1.34, "P": 1.29, "Se": -0.37, "S": -0.75}, "mean_basin_volumes_Å3": {"Cr": 10.2, "P": 11.1, "Se": 25.3, "S": 26.3}}, "structure": {"cell": {"a": 11.005, "b": 7.405, "c": 6.162, "beta": 92.78}, "sites": [["Cr", "4g", 0, 0.2493, 0], ["P", "4i", 0.2059, 0, 0.8392], ["Se", "4i", 0.1304, 0, 0.1711], ["S", "4i", 0.394, 0, 0.8056], ["S", "8j", 0.135, 0.2298, 0.7072]], "relaxed_in": "r²SCAN+rVV10", "starting_structure": "a calculated one from the Open Quantum Materials Database"}, "ground_state": {"method": "r²SCAN+rVV10", "program": "our DFT code", "energy_above_hull_meV_per_atom": 3, "magnetic_order": "antiferromagnetic", "kind_of_order_is_decided_in_this_method": false}, "notes_on_the_results": {"notes": ["The remaining notes are on the crystal's structure and ground state.", "The magnetic order is undecided, since the lowest states are too close to rank with confidence."]}, "run_times": {"this_property": ["Our DFT code, r²SCAN+rVV10 single point with Bader charges (24 atoms, 98 k-points, spin-polarised): 44 s on 16 vCPUs (AMD EPYC)."]}}